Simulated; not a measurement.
{"formula": "RbTl3Pa2Se6", "space_group": "C2/m", "property": "electric field gradients and quadrupole couplings", "method": {"name": "r²SCAN+rVV10", "program": "dft", "known_error": "In our tests on 74 crystals, none a known magnet or with a U, 83 quadrupole couplings lay typically 10% from the measured ones, but small ones can be far off, and in four salts with nearly degenerate d orbitals Fe's Mössbauer splittings were mostly 1.6 to 3 times too large."}, "notes": ["The gradients are for atoms at rest. Vzz is the tensor's principal value of largest size. A coupling is the size of eQVzz/h, for the isotope's tabulated quadrupole moment Q (Stone, IAEA, INDC(NDS)-0833, 2021). A site's number counts its element's sites in the structure's order.", "Spin–orbit coupling is left out, which can move the gradients at and beside Tl and Pa. In our tests it moved some heavy elements' by next to nothing, and Bi's in Bi₂Se₃ by over half.", "We haven't compared a gradient at Tl1 and Tl2 with measurement, so the known error doesn't cover it.", "The gradients are those of the magnetic state, whose order, uneven filling of the orbitals or slight distortion can give a site a gradient or an asymmetry that the structure's symmetry forbids. Where it makes a site's atoms differ, the largest is given. An NQR line leaves out the hyperfine field of that order, which would split it.", "The remaining notes are on the crystal's structure and ground state.", "Few compounds of Pa have been made, so a missing competing phase is likelier than usual.", "A partly filled 5f shell has several states in r²SCAN, and a calculation can end in one that is up to 0.1 eV per atom above the lowest, with another gap and another ranking of the magnetic orders.", "r²SCAN puts the filled 5f levels of protactinium too high and the empty ones too low, so the real gap may be much wider than r²SCAN's.", "The ground state's band edges weren't searched for again with spin–orbit coupling, so its gap with that may be too wide. The ground state's two gaps alone don't show whether spin–orbit coupling has inverted the bands.", "With spin–orbit coupling a gap in r²SCAN+rVV10 is usually too narrow, unless the bands are inverted, so it needn't be nearer the real one than the gap without.", "r²SCAN+rVV10 can choose the wrong magnetic order, or give one to a crystal that really has none."], "caution": "Some of these results are doubtful; see the notes after them.", "values": {"sites": {"Rb": {"Vzz_1e21_V_per_m2": 5.88, "asymmetry": 0.81, "Vzz_axis": "at 80° to its shortest bond (to Se)", "isotope": "87Rb", "quadrupole_coupling_size_MHz": 19.0, "highest_NQR_line_MHz": 10.5}, "Tl1": {"Vzz_1e21_V_per_m2": 20.9, "asymmetry": 0.17}, "Tl2": {"Vzz_1e21_V_per_m2": -12.7, "asymmetry": 0.42}, "Pa": {"Vzz_1e21_V_per_m2": null}, "Se1": {"Vzz_1e21_V_per_m2": -3.79, "asymmetry": 0.87}, "Se2": {"Vzz_1e21_V_per_m2": -1.36, "asymmetry": 0.85}, "Se3": {"Vzz_1e21_V_per_m2": -4.79, "asymmetry": 0.61}}}, "structure": {"cell": {"a": 19.741, "b": 4.317, "c": 9.184, "beta": 103.25}, "sites": [["Rb", "2a", 0, 0, 0], ["Tl", "2c", 0, 0, 0.5], ["Tl", "4i", 0.3453, 0, 0.1717], ["Pa", "4i", 0.3285, 0, 0.6679], ["Se", "4i", 0.1758, 0, 0.5557], ["Se", "4i", 0.1828, 0, 0.1285], ["Se", "4i", 0.468, 0, 0.7249]], "relaxed_in": "r²SCAN+rVV10", "starting_structure": "a calculated one from the Alexandria database"}, "ground_state": {"method": "r²SCAN+rVV10", "program": "dft", "energy_above_hull_meV_per_atom": 55, "magnetic_order": "antiferromagnetic"}, "notes_on_the_results": {"notes": ["In 10²¹ V/m², Vzz comes out as −16.8 (asymmetry 0.70) at Pa. That isn't given as a value, since the f shell may be partly filled, and this calculation can't be relied on for which of its orbitals are filled.", "Where the asymmetry is near 1, Vzz's sign and axis say little.", "The remaining notes are on the crystal's structure and ground state.", "The ground state's moments on protactinium are the spins alone, without the orbital moments that spin–orbit coupling brings. The real moments on protactinium, and their order, may be quite different, or they may vanish."]}, "run_times": {"this_property": ["r²SCAN+rVV10 single point with electric field gradients (24 atoms, 60 k-points, spin-polarised): 3.2 min on 16 vCPUs (Intel Xeon)."]}}